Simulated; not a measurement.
{"formula": "CoPdBr4", "space_group": "C2/c", "property": "refractive index and optical absorption", "method": {"name": "r²SCAN+U+rVV10 by independent particles, moved to HSE06's gap, without excitons, local fields, phonons or spin–orbit coupling", "program": "dft", "known_error": "We have no test on magnets, and in our tests on 54 other crystals with direct gaps over 1.2 eV, it missed the refractive index measured below the gap by 3% on average."}, "notes": ["In a magnet one shift for all transitions is crude, and those within an ion's own shell, which colour many such crystals, are missing. Local fields would lower the index and the absorption most for light polarised perpendicular to its layers. In our tests on four layered semiconductors, that index less the one within the layers was 0.2 to 0.6 too high, so a large birefringence may be half the real one, and a small one many times too small or of the wrong sign.", "The onsets share the error of HSE06's gap. In our tests on 44 magnetic insulators of 3d metals, HSE06 missed the measured gap, mostly an edge of absorption, by 0.7 eV on average, and was usually too wide.", "The remaining notes are on the crystal's structure and ground state.", "In our tests on five chlorides and bromides, the gap in r²SCAN with a U was up to 1.5 eV too narrow.", "r²SCAN+U+rVV10 can choose the wrong magnetic order, or give one to a crystal that really has none."], "values": {"refractive_index_at_long_wavelengths": 2.21, "electronic_permittivity": 4.87, "refractive_index_at_589_nm": 2.37, "refractive_index_at_589_nm_by_polarisation": {"at 18° from c": 2.08, "along b": 2.44, "at 12° from a": 2.56}, "birefringence_at_long_wavelengths": 0.368, "birefringence_at_589_nm": 0.48, "abbe_number": null, "onset_of_direct_absorption_at_1_per_μm_eV": 2.54, "onset_above_band_gap_eV": 0.24, "onset_of_direct_absorption_at_10_per_μm_eV": 3.14, "direct_absorption_at_589_nm_per_μm": 0, "efficiency_of_an_ideal_solar_cell_0.5_μm_thick_by_direct_absorption_percent": 11.6}, "structure": {"cell": {"a": 7.139, "b": 14.398, "c": 6.979, "beta": 119.56}, "sites": [["Co", "4e", 0, 0.063, 0.25], ["Pd", "4e", 0, 0.5592, 0.25], ["Br", "8f", 0.2331, 0.0617, 0.6963], ["Br", "8f", 0.2483, 0.1796, 0.226]], "relaxed_in": "r²SCAN+U+rVV10 (U = 2.3 eV on Co)", "starting_structure": "a calculated one from the Alexandria database"}, "ground_state": {"method": "r²SCAN+U+rVV10", "program": "dft", "energy_above_hull_meV_per_atom": 36, "magnetic_order": "antiferromagnetic"}, "notes_on_the_results": {"notes": ["Every transition is moved up by 1.10 eV, which makes the least direct gap 2.34 eV, as in HSE06. The band gap in HSE06 is 2.30 eV, and without phonons nothing is absorbed between the two.", "The transition across r²SCAN+U+rVV10's least direct gap is forbidden or nearly so: its Kane energy 2|p|²/m is under 0.01 eV. The first transition at that point whose mean Kane energy is 1 eV or more lies 1.77 eV higher.", "The polarisations' onsets lie close together: their spread, from where one reaches 1 per μm to where all do, is 0.07 eV.", "Up to 9 eV, the mean ε₂, smoothed by 0.1 eV, has peaks of 4.6 at 4.8 eV and 3.9 at 7.9 eV.", "The mean index rises by 0.2269 from 656 to 486 nm, for an Abbe number of 6.0, which doesn't count, since the crystal absorbs at or near those wavelengths.", "Sunlight (AM1.5G) offers 8.9 mA/cm² above the band gap of 2.30 eV, of which a film 500 nm thick on a mirror, with no reflection at its front, absorbs 6.3. With only the radiative loss of a perfect absorber with that gap, a film's efficiency would be 11.6%."]}, "run_times": {"this_property": ["HSE06 single point with band energies (24 atoms, 18 k-points, bands at 10 k-points, spin-polarised): 2.7 min on 32 vCPUs (Intel Xeon).", "r²SCAN+U+rVV10 single point with independent-particle optics (24 atoms, 64 k-points, 16-point k-mesh for the optics, 279 bands, k·p interpolation between the k-points, spin-polarised): 3.6 min on 16 vCPUs (Intel Xeon).", "r²SCAN+U+rVV10 single point with independent-particle optics (24 atoms, 64 k-points, 1 k-point for the optics, 76 empty bands, spin-polarised): 2.6 min on 16 vCPUs (Intel Xeon).", "Together these used 3.1 vCPU-hours."]}}